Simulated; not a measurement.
{"formula": "Pd3PtAu", "space_group": "P2_1/c", "property": "magnetic ground state among collinear orders", "method": {"name": "r²SCAN", "program": "dft", "known_error": "On metals with no moment on V to Ni or in an f shell in our tests, it told rightly whether a magnet has a net moment or is an antiferromagnet in 4 of 7, gave moments to 7 of 18 that have no magnetic order, and made weak magnets' moments several times too large. Its competing phases and elements may have used any of our builds. Put on one zero, their energies agreed within 0.13 meV per atom in nine of ten, but about one magnetic run in fifty ended in another state."}, "notes": ["The moments are spins alone, and a site's is that within a sphere whose radius is about 0.4 of its atom's shortest bond.", "A label such as Pd1 counts that element's sites, in the structure's order.", "The values with spin–orbit coupling rest on a further run, with no atom moved and the spins started along c. All the others leave it out."], "caution": "Some of these results are doubtful; see the notes after them.", "structure": {"cell": {"a": 6.835, "b": 5.599, "c": 9.282, "beta": 119.22}, "sites": [["Pd", "4e", 0.0029, 0.1258, 0.2487], ["Pd", "4e", 0.1942, 0.6239, 0.0487], ["Pd", "4e", 0.3992, 0.1251, 0.851], ["Pt", "4e", 0.1934, 0.1233, 0.0456], ["Au", "4e", 0.4029, 0.6275, 0.8486]], "relaxed_in": "r²SCAN", "starting_structure": "a calculated one from the Alexandria database"}, "values": {"magnetic_order": "ferromagnetic", "kind_of_order_is_decided_in_this_method": true, "net_moment_μB_per_formula_unit": 1.33, "magnetisation_T": 0.2, "site_moments_μB": {"Pd1": 0.33, "Pd2": 0.31, "Pd3": 0.28, "Pt": 0.43, "Au": 0.05}, "spin_polarisation_at_fermi_level_percent": -51, "with_spin_orbit": {"sizes_of_spin_moments_μB": {"Pd": 0.0, "Pt": 0.0}, "net_spin_moment_μB_per_formula_unit": 0.0}, "without_it_on_the_same_k_points": {"sizes_of_spin_moments_μB": {"Pd": 0.3, "Pt": 0.41}, "net_spin_moment_μB_per_formula_unit": 1.29}, "list_of_orders": [{"order": "parallel spins", "energy_meV_per_magnetic_atom": 0}, {"order": "no moments", "energy_meV_per_magnetic_atom": 4.5}]}, "ground_state": {"method": "r²SCAN", "program": "dft", "energy_above_hull_meV_per_atom": 27}, "notes_on_the_results": {"notes": ["By their coarse meshes of k-points, the list's energies can be several meV off.", "The polarisation is averaged over about 0.1 eV, and is negative since it favours the minority spin.", "DFT often gives a metal weak moments that the real one lacks, so this one's may not be real.", "This is the lowest state found from 70 collinear starts. The list's distances and energies, per Pd or Pt atom, are from rougher runs with fewer k-points, on the structure relaxed from parallel spins. With the two compared states relaxed and with the full k-points, the best other state lies 4.7 meV per Pd or Pt atom higher.", "Its states at the Fermi level have no value with spin–orbit coupling, since the ground state and the further runs with it and without it don't all have the same net moment, which may or may not be the coupling's doing.", "The moments vanish in a run with spin–orbit coupling, so the magnetic order that is given may exist only without it."]}}